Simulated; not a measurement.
{"formula": "K3Na3ScBr8", "space_group": "R-3m", "property": "band gap", "method": {"name": "HSE06, without phonons or spin–orbit coupling", "program": "dft", "known_error": "We have no test on such magnets, and in our tests on 44 magnetic insulators of 3d metals HSE06 missed the measured gap by 0.7 eV on average."}, "notes": ["The least direct gap is taken within one spin.", "HSE06's band edges were sought on its k-mesh, at points where the ground state's bands lie at or near their edges, and where its own levels pointed to a narrower gap. So a place that symmetry doesn't fix is usually taken from those bands, and is only rough.", "Coordinates of k are in the reciprocal axes of the conventional cell.", "The remaining notes are on the crystal's structure and ground state.", "r²SCAN+rVV10 can choose the wrong magnetic order, or give one to a crystal that really has none."], "caution": "The crystal's structure or ground state is in some doubt; see the notes after the results.", "structure": {"cell": {"a": 8.571, "c": 22.098}, "sites": [["K", "9d", 0.5, 0, 0.5], ["Na", "9e", 0.5, 0, 0], ["Sc", "3a", 0, 0, 0], ["Br", "6c", 0, 0, 0.259], ["Br", "18h", 0.1583, 0.8417, 0.0693]], "relaxed_in": "r²SCAN+rVV10", "starting_structure": "a calculated one from the Alexandria database"}, "values": {"band_gap_eV": 1.56, "gap_type": "indirect", "valence_top_at": "near k = (0.27, 0.44, 0.44)", "conduction_bottom_at": "Γ", "least_direct_gap_eV": 1.67, "least_direct_gap_at": "Γ", "sizes_of_the_largest_moments_within_atomic_spheres_μB": {"Sc": 0.73}}, "ground_state": {"method": "r²SCAN+rVV10", "program": "dft", "energy_above_hull_meV_per_atom": 41, "band_gap_eV": 0.65, "magnetic_order": "ferromagnetic", "kind_of_order_is_decided_in_this_method": false}, "notes_on_the_results": {"notes": ["Both edges belong to the majority spin.", "The remaining notes are on the crystal's structure and ground state.", "The magnetic order is undecided, since the lowest states are too close to rank with confidence. The spins lie 8.6 Å or more apart and hardly couple, so they would be paramagnetic at all but the lowest temperatures."]}, "run_times": {"this_property": ["HSE06 single point with band energies (15 atoms, 16 k-points, bands at 3 k-points, spin-polarised): 46 s on 16 vCPUs (Intel Xeon)."]}}